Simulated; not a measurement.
{"formula": "LaNiGa", "space_group": "C2/m", "property": "Bader charges", "method": {"name": "r²SCAN, with Bader's analysis of the density", "program": "our DFT code", "known_error": "In our tests on over 100 crystals, our DFT code's and VASP's mean charges of an element differed by 0.01 e in the median, and by about 0.3 e at most, in perchlorates, where our DFT code's match a calculation with all the electrons."}, "notes": ["A Bader charge is not an oxidation state: in a salt it's usually smaller, and in an alloy it also counts how the atoms share the space.", "Our own script averages the atoms' charges, and gives any maximum of the density on a bond between two like atoms of a non-metal or metalloid to those atoms.", "Electrons between the atoms, as in an electride, count as an atom's unless the density has a maximum there."], "caution": "The crystal's structure or ground state is in some doubt; see the notes after the results.", "values": {"mean_charges_e": {"La": 1.31, "Ni": -0.76, "Ga": -0.55}, "mean_basin_volumes_Å3": {"La": 23.1, "Ni": 16.8, "Ga": 21.8}}, "structure": {"cell": {"a": 11.387, "b": 4.266, "c": 5.17, "beta": 100.41}, "sites": [["La", "4i", 0.1172, 0, 0.3179], ["Ni", "4i", 0.2048, 0, 0.8729], ["Ga", "4i", 0.3998, 0, 0.1767]], "relaxed_in": "r²SCAN", "starting_structure": "a calculated one from the Alexandria database"}, "ground_state": {"method": "r²SCAN", "program": "our DFT code", "energy_above_hull_meV_per_atom": 9, "magnetic_order": "none"}, "notes_on_the_results": {"notes": ["The remaining notes are on the crystal's structure and ground state.", "The crystal lies 9 meV per atom above another structure of this formula, one from the Materials Project in space group P2_1/c."]}, "run_times": {"this_property": ["Our DFT code, r²SCAN single point with Bader charges (6 atoms, 768 k-points): 43 s on 4 vCPUs (AMD EPYC)."]}}